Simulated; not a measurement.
{"formula": "BaPt2Ga", "space_group": "Pmmn", "property": "electric field gradients and quadrupole couplings", "method": {"name": "r²SCAN", "program": "dft", "known_error": "These runs use's own PAW data, which differ from the ground state's."}, "notes": ["The gradients are for atoms at rest. Vzz is the tensor's principal value of largest size. A coupling is the size of eQVzz/h, for the isotope's tabulated quadrupole moment Q (Stone, IAEA, INDC(NDS)-0833, 2021).", "Spin–orbit coupling is left out, which can move the gradients at and beside Pt. In our tests it moved some heavy elements' by next to nothing, and Bi's in Bi₂Se₃ by over half.", "We haven't compared a gradient at Pt with measurement, so the known error doesn't cover it."], "caution": "Some of these results are doubtful; see the notes after them.", "structure": {"origin_choice": 2, "cell": {"a": 4.363, "b": 7.029, "c": 6.196}, "sites": [["Ba", "2a", 0.25, 0.25, 0.134], ["Pt", "4e", 0.25, 0.0568, 0.6232], ["Ga", "2b", 0.25, 0.75, 0.3848]], "relaxed_in": "r²SCAN", "starting_structure": "a calculated one from the Alexandria database"}, "values": {"sites": {"Ba": {"Vzz_1e21_V_per_m2": -14.1, "asymmetry": 0.42, "isotope": "137Ba", "quadrupole_coupling_size_MHz": 80.6, "highest_NQR_line_MHz": 41.5}, "Pt": {"Vzz_1e21_V_per_m2": 26.8, "asymmetry": 0.32, "Vzz_axis": "at 74° to its shortest bond (to Ga)"}, "Ga": {"Vzz_1e21_V_per_m2": 7.9, "asymmetry": 0.2, "isotope": "69Ga", "quadrupole_coupling_size_MHz": 32.7, "highest_NQR_line_MHz": 16.4}}}, "ground_state": {"method": "r²SCAN", "program": "dft", "energy_above_hull_meV_per_atom": 39, "magnetic_order": "none"}, "notes_on_the_results": {"notes": ["By Löwdin's projections in the DFT code, Pt's d orbitals hold 9.10 electrons, and dxy + dx²−y² − (dxz + dyz)/2 − dz² is −0.13, with z along the axis of Vzz. These counts move charge from anions to cations, so they compare only between sites with like neighbours, and to about 0.03 electron. A positive imbalance makes Vzz more positive, but uneven p orbitals, which aren't counted, often outweigh it.", "The gradient at Pt is what is left of large parts that cancel.", "At Ba and Ga, a coarser mesh of k-points may change the gradient by up to a quarter, or by 0.04 × 10²¹ V/m² where it is small."]}, "run_times": {"this_property": ["r²SCAN single point with electric field gradients (8 atoms, 2,112 k-points): 3.4 min on 4 vCPUs (Intel Xeon).", "r²SCAN single point with electric field gradients on a coarser k-mesh as a check (8 atoms, 1,008 k-points): 48 s on 4 vCPUs (Intel Xeon).", "r²SCAN single point (8 atoms, 480 k-points): 45 s on 4 vCPUs (Intel Xeon).", "Together these used 20 vCPU-minutes."]}}